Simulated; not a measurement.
{"series": "the step H in the O vacancy → the vacancy + H on a nearby anion, in a cell of charge +1, at the O vacancy of amorphous La₂O₃ in a stack of amorphous La₂O₃ on amorphous HfO₂, by its depth at interface 1, amorphous La₂O₃ under amorphous HfO₂", "what_changes": "its depth, and with it the local bonds and strain, which differ from site to site", "about": "These values are gathered from the members' own records, and the series may have further members that aren't given here. A pair of members is compared in the methods that have both. The methods disagree on it if two put it in opposite orders, each by more than any stated margin, and it's otherwise too close to tell if one is within that margin. Signs are counted likewise. A percentage is null where the mean size is within the margin. Agreement between methods doesn't show that they're right.", "quantities": [{"quantity": "the barrier from the start, in eV", "methods_and_checks": ["Plane-wave PAW DFT, with waves that fade out about a cutoff of 510 eV and end at 561, the one k-point (¼, ¼, ¼) and 0.01 eV of Gaussian smearing. A learned potential proposed each route, and r²SCAN and HSE06 each relaxed its ends and its elastic band, unless a member's note says otherwise. The other hybrids are single points on HSE06's path, and the other functionals on r²SCAN's. Each member has its own lowest route, so the partner atoms can differ, as well as what the series changes. A route has a start and an end. Each is this route's own local minimum, with the reactants or the products side by side, and their lowest form can lie well under it. Against 10 measured activation energies of H₂'s reaction with dangling bonds and of the H's loss, with zero-point terms, HSE06 was 0.35 eV off on average (16% of their size). That missed our marks, but beat predicting no change between like cases. The others' mean misses were: HISS 0.36 eV (17%), r²SCAN 0.39 eV (18%). At the Si and Ge of a channel, its barriers counted from H₂ in the gas were on average 0.33 eV too low (21%), and its energies to free an H atom 0.48 eV too high (18%). Some of the measured barriers count from H₂ dissolved in the oxide, which could move that first error by 0.1 eV (6%) either way. Those are all in Si, SiGe, SiC or SiO₂, and no other material's, passivant's or step's energy was checked."], "members": [{"member": "at a depth of 0.5 Å (O65, which was bonded to three La and one Hf)", "note": "In r²SCAN an atom over 5 Å away moves by over 0.4 Å between the ends, so the energies may include a change in the stack itself. The two paths differ in whether La26–O64, La32–O206 and La28–O64 change, so some of the functionals' spread may come from that.", "HSE06": 3.09, "HISS": 3.3, "r²SCAN": 3.02}, {"member": "at a depth of 1.2 Å (O67, which was bonded to three La and one Hf)", "note": "In HSE06 and r²SCAN the program warned that an end may lie above its minimum, which would make the barrier from it too low. In HSE06 and r²SCAN an atom over 5 Å away moves by over 0.4 Å between the ends, so the energies may include a change in the stack itself. In HSE06 the path dips at least 0.07 eV under its start on that side of the top, so the barrier from that dip is higher. The two paths differ in whether La3–O166, La16–O58 and La28–O64 change, so some of the functionals' spread may come from that.", "HSE06": 2.61, "HISS": 2.75, "r²SCAN": 2.57}, {"member": "at a depth of 2.3 Å (O64, which was bonded to four La)", "note": "In HSE06 an atom over 5 Å away moves by over 0.4 Å between the ends, so the energies may include a change in the stack itself. The two paths differ in whether La3–O166, La9–O52, La13–O41, La15–O75, La18–O37, La17–O200, La23–O52, La27–O41 and La28–H211 change, so some of the functionals' spread may come from that.", "HSE06": 2.01, "HISS": 2.18, "r²SCAN": 2.07}, {"member": "at a depth of 5.7 Å (O51, which was bonded to four La)", "note": "In r²SCAN an atom over 5 Å away moves by over 0.4 Å between the ends, so the energies may include a change in the stack itself. The two paths differ in whether La18–H211, La26–O64, La7–O66 and La28–O64 change, so some of the functionals' spread may come from that.", "HSE06": 2.26, "HISS": 2.44, "r²SCAN": 2.23}], "agreement": {"margin": 0.05, "all methods": {"on_each_member's_sign": {"agree": 4, "disagree": 0}, "on_each_pair's_order": {"agree": 6, "disagree": 0}}, "HISS against HSE06": {"on_each_member's_sign": {"agree": 4, "disagree": 0}, "on_each_pair's_order": {"agree": 6, "disagree": 0}, "mean_difference": 0.175, "mean_absolute_difference_as_percent_of_the_mean_size": 7.0, "mean_absolute_difference_in_changes_between_members_as_percent_of_their_mean_size": 6.1}, "r²SCAN against HSE06": {"on_each_member's_sign": {"agree": 4, "disagree": 0}, "on_each_pair's_order": {"agree": 6, "disagree": 0}, "mean_difference": -0.02, "mean_absolute_difference_as_percent_of_the_mean_size": 2.0, "mean_absolute_difference_in_changes_between_members_as_percent_of_their_mean_size": 11.1}}}, {"quantity": "the reverse barrier, in eV", "methods_and_checks": ["Plane-wave PAW DFT, with waves that fade out about a cutoff of 510 eV and end at 561, the one k-point (¼, ¼, ¼) and 0.01 eV of Gaussian smearing. A learned potential proposed each route, and r²SCAN and HSE06 each relaxed its ends and its elastic band, unless a member's note says otherwise. The other hybrids are single points on HSE06's path, and the other functionals on r²SCAN's. Each member has its own lowest route, so the partner atoms can differ, as well as what the series changes. A route has a start and an end. Each is this route's own local minimum, with the reactants or the products side by side, and their lowest form can lie well under it. Against 10 measured activation energies of H₂'s reaction with dangling bonds and of the H's loss, with zero-point terms, HSE06 was 0.35 eV off on average (16% of their size). That missed our marks, but beat predicting no change between like cases. The others' mean misses were: HISS 0.36 eV (17%), r²SCAN 0.39 eV (18%). At the Si and Ge of a channel, its barriers counted from H₂ in the gas were on average 0.33 eV too low (21%), and its energies to free an H atom 0.48 eV too high (18%). Some of the measured barriers count from H₂ dissolved in the oxide, which could move that first error by 0.1 eV (6%) either way. Those are all in Si, SiGe, SiC or SiO₂, and no other material's, passivant's or step's energy was checked."], "members": [{"member": "at a depth of 0.5 Å (O65, which was bonded to three La and one Hf)", "note": "In r²SCAN an atom over 5 Å away moves by over 0.4 Å between the ends, so the energies may include a change in the stack itself. The two paths differ in whether La26–O64, La32–O206 and La28–O64 change, so some of the functionals' spread may come from that.", "HSE06": 0.48, "HISS": 0.57, "r²SCAN": 0.46}, {"member": "at a depth of 1.2 Å (O67, which was bonded to three La and one Hf)", "note": "In HSE06 and r²SCAN the program warned that an end may lie above its minimum, which would make the barrier from it too low. In HSE06 and r²SCAN an atom over 5 Å away moves by over 0.4 Å between the ends, so the energies may include a change in the stack itself. In HSE06 the path dips at least 0.07 eV under its start on that side of the top, so the barrier from that dip is higher. The two paths differ in whether La3–O166, La16–O58 and La28–O64 change, so some of the functionals' spread may come from that.", "HSE06": 0.35, "HISS": 0.47, "r²SCAN": 0.16}, {"member": "at a depth of 2.3 Å (O64, which was bonded to four La)", "note": "In HSE06 an atom over 5 Å away moves by over 0.4 Å between the ends, so the energies may include a change in the stack itself. The two paths differ in whether La3–O166, La9–O52, La13–O41, La15–O75, La18–O37, La17–O200, La23–O52, La27–O41 and La28–H211 change, so some of the functionals' spread may come from that.", "HSE06": 0.26, "HISS": 0.35, "r²SCAN": 0.11}, {"member": "at a depth of 5.7 Å (O51, which was bonded to four La)", "note": "In r²SCAN an atom over 5 Å away moves by over 0.4 Å between the ends, so the energies may include a change in the stack itself. The two paths differ in whether La18–H211, La26–O64, La7–O66 and La28–O64 change, so some of the functionals' spread may come from that.", "HSE06": 0.41, "HISS": 0.53, "r²SCAN": 0.26}], "agreement": {"margin": 0.05, "all methods": {"on_each_member's_sign": {"agree": 4, "disagree": 0}, "on_each_pair's_order": {"agree": 4, "disagree": 0, "too_close_to_tell": 2}}, "HISS against HSE06": {"on_each_member's_sign": {"agree": 4, "disagree": 0}, "on_each_pair's_order": {"agree": 5, "disagree": 0, "too_close_to_tell": 1}, "mean_difference": 0.105, "mean_absolute_difference_as_percent_of_the_mean_size": 28.0, "mean_absolute_difference_in_changes_between_members_as_percent_of_their_mean_size": 16.7}, "r²SCAN against HSE06": {"on_each_member's_sign": {"agree": 4, "disagree": 0}, "on_each_pair's_order": {"agree": 5, "disagree": 0, "too_close_to_tell": 1}, "mean_difference": -0.127, "mean_absolute_difference_as_percent_of_the_mean_size": 34.0, "mean_absolute_difference_in_changes_between_members_as_percent_of_their_mean_size": 70.8}}}, {"quantity": "the reaction energy, in eV", "methods_and_checks": ["Plane-wave PAW DFT, with waves that fade out about a cutoff of 510 eV and end at 561, the one k-point (¼, ¼, ¼) and 0.01 eV of Gaussian smearing. A learned potential proposed each route, and r²SCAN and HSE06 each relaxed its ends and its elastic band, unless a member's note says otherwise. The other hybrids are single points on HSE06's path, and the other functionals on r²SCAN's. Each member has its own lowest route, so the partner atoms can differ, as well as what the series changes. A route has a start and an end. Each is this route's own local minimum, with the reactants or the products side by side, and their lowest form can lie well under it. Against 10 measured activation energies of H₂'s reaction with dangling bonds and of the H's loss, with zero-point terms, HSE06 was 0.35 eV off on average (16% of their size). That missed our marks, but beat predicting no change between like cases. The others' mean misses were: HISS 0.36 eV (17%), r²SCAN 0.39 eV (18%). At the Si and Ge of a channel, its barriers counted from H₂ in the gas were on average 0.33 eV too low (21%), and its energies to free an H atom 0.48 eV too high (18%). Some of the measured barriers count from H₂ dissolved in the oxide, which could move that first error by 0.1 eV (6%) either way. Those are all in Si, SiGe, SiC or SiO₂, and no other material's, passivant's or step's energy was checked."], "members": [{"member": "at a depth of 0.5 Å (O65, which was bonded to three La and one Hf)", "note": "In r²SCAN an atom over 5 Å away moves by over 0.4 Å between the ends, so the energies may include a change in the stack itself. The two paths differ in whether La26–O64, La32–O206 and La28–O64 change, so some of the functionals' spread may come from that.", "HSE06": 2.61, "HISS": 2.73, "r²SCAN": 2.55}, {"member": "at a depth of 1.2 Å (O67, which was bonded to three La and one Hf)", "note": "In HSE06 and r²SCAN the program warned that an end may lie above its minimum, which would make the barrier from it too low. In HSE06 and r²SCAN an atom over 5 Å away moves by over 0.4 Å between the ends, so the energies may include a change in the stack itself. In HSE06 the path dips at least 0.07 eV under its start on that side of the top, so the barrier from that dip is higher. The two paths differ in whether La3–O166, La16–O58 and La28–O64 change, so some of the functionals' spread may come from that.", "HSE06": 2.26, "HISS": 2.28, "r²SCAN": 2.41}, {"member": "at a depth of 2.3 Å (O64, which was bonded to four La)", "note": "In HSE06 an atom over 5 Å away moves by over 0.4 Å between the ends, so the energies may include a change in the stack itself. The two paths differ in whether La3–O166, La9–O52, La13–O41, La15–O75, La18–O37, La17–O200, La23–O52, La27–O41 and La28–H211 change, so some of the functionals' spread may come from that.", "HSE06": 1.75, "HISS": 1.83, "r²SCAN": 1.96}, {"member": "at a depth of 5.7 Å (O51, which was bonded to four La)", "note": "In r²SCAN an atom over 5 Å away moves by over 0.4 Å between the ends, so the energies may include a change in the stack itself. The two paths differ in whether La18–H211, La26–O64, La7–O66 and La28–O64 change, so some of the functionals' spread may come from that.", "HSE06": 1.85, "HISS": 1.92, "r²SCAN": 1.98}], "agreement": {"margin": 0.05, "all methods": {"on_each_member's_sign": {"agree": 4, "disagree": 0}, "on_each_pair's_order": {"agree": 5, "disagree": 0, "too_close_to_tell": 1}}, "HISS against HSE06": {"on_each_member's_sign": {"agree": 4, "disagree": 0}, "on_each_pair's_order": {"agree": 6, "disagree": 0}, "mean_difference": 0.0725, "mean_absolute_difference_as_percent_of_the_mean_size": 3.4, "mean_absolute_difference_in_changes_between_members_as_percent_of_their_mean_size": 10.4}, "r²SCAN against HSE06": {"on_each_member's_sign": {"agree": 4, "disagree": 0}, "on_each_pair's_order": {"agree": 5, "disagree": 0, "too_close_to_tell": 1}, "mean_difference": 0.108, "mean_absolute_difference_as_percent_of_the_mean_size": 6.5, "mean_absolute_difference_in_changes_between_members_as_percent_of_their_mean_size": 27.8}}}]}